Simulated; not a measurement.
{"subject": "Diffusion of one Ir adatom on Ir(111) with Ge in a quarter of its top layer", "series": ["Ir adatoms on Ir(111), with a solute in a quarter of its top layer, in which the solute changes"], "substrate": "The cell has Ir₆₀Ge₄ and one adatom, in 10.84 × 10.84 Å at 60°, and is 22.1 Å high. It was cut from the fcc crystal (a = 3.834 Å in r²SCAN+rVV10), with close-packed rows along x, and its lowest 32 atoms are held. The added element's arrangement is a chosen model, p(2×2), and wasn't compared with others, such as mixed, clustered or misfitted ones. The clean slab was relaxed in each semilocal method, also from one random shake, after which it distorted by up to 0.19 Å in r²SCAN+rVV10 (which lowers the cell by 0.27 eV). Each method keeps its own lowest structure, and the others' began from r²SCAN+rVV10's. No other reconstruction was tried, whatever the real face does.", "method": {"r²SCAN+rVV10": "Plane-wave PAW in the DFT code, with a cutoff of 570 eV (the middle of a smooth one), 3 × 3 k-points centred on Γ, Gaussian smearing of 0.15 eV extrapolated to zero, and a dipole correction. Spin is collinear, with a free moment. Each site and saddle is converged to 0.03 eV/Å on DFT's own forces, and each saddle's DFT curvature along its path is negative or nearly zero, unless a doubt says otherwise. Forces had an SCF tolerance of 1e-6 eV an atom, which is looser than the default. Each energy had the default, and the program's search for lower electronic states.", "PBEsol": "Converged in the same way at its own lattice constant (-0.1%), with a cutoff of 420 eV. Its points began at r²SCAN+rVV10's, and it had no search of its own for other sites or paths.", "RPBE": "Converged in the same way at its own lattice constant (+1.4%), with a cutoff of 420 eV. Its points began at r²SCAN+rVV10's, and it had no search of its own for other sites or paths.", "search": "The learned potential PET-MAD-S v1.6.0, corrected to this case's 67 r²SCAN+rVV10 points, proposed the structures. From 14 unlike places it found 8 sites and traced 27 paths between sites, and 6 exchanges with one surface atom, of which DFT followed the lowest if it came within about 0.6 eV of the hops. Every energy here is DFT's, but which sites a saddle joins, and the stability of each point in other directions, rest on that corrected potential.", "left_out": "The energies have no zero-point or thermal part, and no spin–orbit coupling. The cell is neutral, and the surface has no defects but those named."}, "known_errors": ["No measurement on a strained, capped, alloyed or partly covered metal was compared. Against 87 measured barriers on flat faces, mostly of metals, r²SCAN+rVV10's median error is 26% (0.08 eV), more often too high than too low, which misses our mark of 20%. Between cases that share an adatom or a substrate and differ by over 0.1 eV, it has the right order in 169 of 186 pairs, with a mean error of 47% of the mean difference. The measurements have errors too, and those of different laboratories sometimes differ severalfold. On the 67 that all three have, the median errors are 25% in r²SCAN+rVV10, 26% in PBEsol and 19% in RPBE.", "Against 26 measured adsorption energies of metal atoms, nearly all on metals, r²SCAN+rVV10's median error is 26% (0.53 eV; always guessing the measured median gives 15%), and it binds too strongly in 21. That misses our mark of 10%.", "A harder search from other starts, begun on another potential, was made for 24 random cases of this sort. It changed none of 31 barriers by over 0.03 eV, and 2 more had a value in only one of the searches. Rearranged structures are only met by chance, and it met one over 0.1 eV below the usual search's lowest in 1 of those cases. In one its lowest site was 1.6 eV (20%) higher.", "In 15 random cases on flat metals, two more layers with a finer k-mesh and more vacuum changed barriers by a mean of 0.01 eV (2% of their mean size) and at most 0.03 eV, and adsorption energies by a mean of 0.04 eV (1% or less of their mean size) and at most 0.14 eV. In 1 case the larger cell gave no barrier. In one more the two cells' lowest sites were unlike structures, 2.8 eV apart.", "In 11 random cases on flat metals, a wider cell changed barriers by a mean of 0.01 eV (3% of their mean size) and at most 0.07 eV, and adsorption energies by a mean of 0.04 eV (1% of their mean size) and at most 0.11 eV. In one more the two cells' lowest sites were unlike structures, 1.1 eV apart."], "meanings": "An adsorption energy is from the clean slab and the free atom, and is negative where the atom binds. A barrier for hopping is the highest saddle on the lowest route that was found from the adatom's lowest site to a copy of it, less that site's energy. A structure counts as rearranged, and not as a site, if an atom of the slab has left its place, or if the adatom lies over 2 Å below where it would touch the slab from above (by covalent radii). In an exchange the adatom takes a surface atom's place, and that atom becomes the adatom. Its barrier also counts from the lowest site.", "doubts": ["Some of these results are doubtful; see the notes after them."], "energies_eV": {"barrier for hopping, in the easiest direction": {"r²SCAN+rVV10": 0.579, "PBEsol": 0.502, "RPBE": 0.467}, "barrier for exchange with a surface atom": {"r²SCAN+rVV10": 0.129, "PBEsol": 0.188, "RPBE": 0.185}, "adsorption energy": {"r²SCAN+rVV10": -5.596, "PBEsol": -6.227, "RPBE": -4.84}, "energy after an exchange, from the adatom's lowest site": {"r²SCAN+rVV10": -2.274}, "adsorption energy in the rearranged structure": {"r²SCAN+rVV10": -7.87}}, "agreement_between_methods": ["The barrier for hopping spans 0.112 eV among these 3 methods, or 22% of their mean size.", "The adsorption energy spans 1.387 eV among these 3 methods, or 25% of their mean size.", "Of the easiest hop and exchange, exchange is lower in r²SCAN+rVV10, PBEsol and RPBE.", "They agree on the sign of each energy that more than one of them gives."], "rates_per_second": {"about": "At 25, 100, 250 and 400 °C, for crossing one copy of that saddle from the site that its barrier counts from, by transition-state theory with no tunnelling or recrossing. Every method takes r²SCAN+rVV10's prefactors, which treat the adatom alone, on a held slab, as a quantum harmonic oscillator. The prefactors haven't been checked against measurements, and an error of 0.1 eV in a barrier changes a rate 49-fold at 25 °C and 5.6-fold at 400 °C.", "hopping, in the easiest direction": {"prefactor": "4.1e12, 4.1e12, 4.0e12, 4.0e12 (from vibrations of 3.1, 4.1 and 4.4 THz at the site, and 2.9 and 4.8 THz across the saddle)", "r²SCAN+rVV10": "6.7e2, 6.1e4, 1.1e7, 1.9e8", "PBEsol": "1.3e4, 6.7e5, 5.9e7, 7.0e8", "RPBE": "5.2e4, 2.0e6, 1.3e8, 1.3e9", "fastest_over_slowest": "78, 33, 12, 6.9"}, "exchange with a surface atom": {"prefactor": "4.1e12, 4.1e12, 4.0e12, 4.0e12 (assumed to be that for hopping in the easiest direction, so these rates may be tenfold off or more)", "note": "The barrier is under 3 kT from 250 °C in r²SCAN+rVV10. The motion is then no longer by separate hops, and the rate is only a scale.", "r²SCAN+rVV10": "2.7e10, 7.3e10, 2.3e11, 4.4e11", "PBEsol": "2.7e9, 1.2e10, 6.2e10, 1.6e11", "RPBE": "3.0e9, 1.3e10, 6.7e10, 1.7e11", "fastest_over_slowest": "9.9, 6.3, 3.7, 2.8"}}, "routes_in_r²SCAN+rVV10": {"barrier for hopping, in the easiest direction": "Routes of this height span the whole plane. On the corrected potential one of them has 5 moves, of 1.2, 0.2, 1.3, 1.7 and 1.7 Å, and advances by (5.4, 0.0) Å. A move of under 0.3 Å is the surface's own rearrangement, such as a dimer's flip.", "barrier for exchange with a surface atom": "On the corrected potential the Ge atom that is pushed out ends 2.8 Å from where the adatom was."}, "sites_and_saddles_in_r²SCAN+rVV10": {"lowest site": {"nearest_neighbours_A": "1 Ge at 2.30, 1 Ir at 2.41, 1 Ir at 2.44", "height_over_the_clean_slab's_outermost_atom_A": 1.47, "most_displaced_atom_of_the_slab": "Ge, by 0.99 Å, with its neighbours 1 Ir at 2.30, 1 Ir at 2.40, 1 Ir at 2.44, 1 Ir at 2.52 Å", "adatom's_Bader_charge_e": -0.25, "adatom's_Hirshfeld_moment_muB": 0.52, "cell's_moment_muB": 1.03, "change_in_the_work_function_eV": -0.3, "atoms_around_the_adatom_A": "Ir 0.00 0.00 0.00; Ge 1.94 0.94 -0.82; Ir -1.47 0.90 -1.69; Ir -0.23 -1.78 -1.65; Ir 2.50 -1.37 -1.68; Ir -2.98 -1.41 -1.68; Ir -0.24 3.33 -1.70; Ir -0.17 0.08 -3.86"}, "saddle of the hop": {"energy_over_the_lowest_site_eV": 0.579, "place": "a bridge", "nearest_neighbours_A": "2 Ir at 2.40", "height_over_the_clean_slab's_outermost_atom_A": 1.68, "most_displaced_atom_of_the_slab": "Ir, by 0.27 Å", "adatom's_Bader_charge_e": -0.15, "adatom's_Hirshfeld_moment_muB": 1.07, "cell's_moment_muB": 1.92, "change_in_the_work_function_eV": -0.41, "adatom's_rough_share_of_the_motion_along_the_path": 0.79, "atoms_around_the_adatom_A": "Ir 0.00 0.00 0.00; Ir 0.52 -1.46 -1.83; Ir -0.58 1.37 -1.89; Ge 2.00 1.28 -1.50; Ir -2.20 -0.88 -1.83; Ir 3.21 -0.90 -1.89; Ge -0.86 -3.56 -1.66; Ge -3.52 1.30 -1.70; Ir 0.62 0.53 -4.09"}, "saddle of the exchange": {"energy_over_the_lowest_site_eV": 0.129, "nearest_neighbours_A": "1 Ge at 2.30, 1 Ir at 2.41, 1 Ir at 2.50, 1 Ir at 2.60", "height_over_the_clean_slab's_outermost_atom_A": 0.98, "most_displaced_atom_of_the_slab": "Ge, by 1.86 Å, with its neighbours 1 Ir at 2.30, 2 Ir at 2.40 Å", "adatom's_Bader_charge_e": -0.24, "adatom's_Hirshfeld_moment_muB": 0.0, "change_in_the_work_function_eV": -0.04, "adatom's_rough_share_of_the_motion_along_the_path": 0.54, "atoms_around_the_adatom_A": "Ir 0.00 0.00 0.00; Ge 1.96 1.15 0.34; Ir -1.99 0.61 -1.22; Ir -0.72 -2.08 -1.18; Ir 1.89 -1.39 -1.12; Ir -0.56 2.92 -1.18; Ir -0.60 -0.16 -3.38; Ir 2.19 2.98 -1.18; Ir 2.11 -0.13 -3.37; Ir 3.76 0.68 -1.18; Ir -3.49 -1.62 -1.21; Ir 0.79 2.19 -3.35"}, "end of the exchange": {"energy_over_the_lowest_site_eV": -2.274, "nearest_neighbours_A": "1 Ge at 2.48, 1 Ir at 2.56, 1 Ir at 2.64, 1 Ir at 2.67, 1 Ir at 2.71, 1 Ir at 2.72, 1 Ir at 2.73, 1 Ir at 2.75, 1 Ir at 2.78, 1 Ir at 2.97", "height_over_the_clean_slab's_outermost_atom_A": -0.16, "most_displaced_atom_of_the_slab": "Ge, by 2.30 Å, with its neighbours 1 Ir at 2.45, 1 Ir at 2.48, 1 Ir at 2.49 Å", "place": "in the place of the atom that it pushed out", "adatom's_Bader_charge_e": -0.16, "adatom's_Hirshfeld_moment_muB": 0.0, "change_in_the_work_function_eV": -0.07, "atoms_around_the_adatom_A": "Ir 0.00 0.00 0.00; Ge 1.35 -0.96 1.84; Ir -1.25 2.24 -0.06; Ir -1.25 -2.33 -0.06; Ir -2.67 -0.04 -0.04; Ir -1.29 -0.83 -2.23; Ir 0.08 1.54 -2.25; Ir 2.73 -0.04 -0.02; Ir 1.44 2.35 -0.05; Ir 1.43 -0.85 -2.22; Ir 1.46 -2.58 0.00; Ir -2.65 1.53 -2.22; Ir 2.77 1.52 -2.22; Ir 0.07 -3.17 -2.22"}, "other site 1": {"energy_over_the_lowest_site_eV": 0.0, "nearest_neighbours_A": "1 Ge at 2.30, 1 Ir at 2.41, 1 Ir at 2.44", "height_over_the_clean_slab's_outermost_atom_A": 1.47, "most_displaced_atom_of_the_slab": "Ge, by 0.99 Å, with its neighbours 1 Ir at 2.30, 1 Ir at 2.40, 1 Ir at 2.44, 1 Ir at 2.52 Å", "adatom's_Bader_charge_e": -0.25, "adatom's_Hirshfeld_moment_muB": 0.52, "cell's_moment_muB": 1.03, "change_in_the_work_function_eV": -0.3, "atoms_around_the_adatom_A": "Ir 0.00 0.00 0.00; Ge 1.79 1.20 -0.82; Ir 0.04 -1.72 -1.69; Ir -1.66 0.69 -1.64; Ir 0.07 2.84 -1.67; Ir -2.70 -1.88 -1.68; Ir 2.77 -1.87 -1.69; Ir -0.01 -0.19 -3.86"}, "other site 2": {"energy_over_the_lowest_site_eV": 0.012, "nearest_neighbours_A": "1 Ge at 2.30, 1 Ir at 2.41, 1 Ir at 2.44", "height_over_the_clean_slab's_outermost_atom_A": 1.52, "most_displaced_atom_of_the_slab": "Ge, by 1.01 Å, with its neighbours 1 Ir at 2.30, 1 Ir at 2.40, 1 Ir at 2.45, 1 Ir at 2.54 Å", "adatom's_Bader_charge_e": -0.28, "adatom's_Hirshfeld_moment_muB": 0.0, "change_in_the_work_function_eV": -0.3, "atoms_around_the_adatom_A": "Ir 0.00 0.00 0.00; Ge 1.76 -1.22 -0.84; Ir 0.03 1.70 -1.71; Ir -1.63 -0.69 -1.69; Ir 0.05 -2.89 -1.71; Ir -2.71 1.83 -1.74; Ir 2.75 1.84 -1.74; Ir -0.06 -1.41 -3.89; Ir 1.29 0.93 -3.88"}, "other site 3": {"energy_over_the_lowest_site_eV": 0.013, "nearest_neighbours_A": "1 Ge at 2.30, 1 Ir at 2.41, 1 Ir at 2.45", "height_over_the_clean_slab's_outermost_atom_A": 1.52, "most_displaced_atom_of_the_slab": "Ge, by 1.01 Å, with its neighbours 1 Ir at 2.30, 1 Ir at 2.40, 1 Ir at 2.45, 1 Ir at 2.54 Å", "adatom's_Bader_charge_e": -0.28, "adatom's_Hirshfeld_moment_muB": 0.0, "change_in_the_work_function_eV": -0.3, "atoms_around_the_adatom_A": "Ir 0.00 0.00 0.00; Ge 1.94 -0.91 -0.84; Ir -1.45 -0.87 -1.71; Ir -0.21 1.76 -1.69; Ir 2.53 1.41 -1.71; Ir -2.93 1.44 -1.74; Ir -0.22 -3.30 -1.74; Ir 1.20 0.76 -3.89; Ir -0.16 -1.58 -3.88"}}, "clean_surface": {"work_function_eV": {"r²SCAN+rVV10": 5.25, "PBEsol": 5.21, "RPBE": 4.94}, "top_layer's_d_band_centre_from_the_Fermi_level_eV": {"r²SCAN+rVV10": {"Ir": -2.08}}}, "free_atom": {"moment_muB": {"r²SCAN+rVV10": 3.0, "PBEsol": 3.0, "RPBE": 3.0}}, "notes_on_the_results": {"doubts": ["The search met a structure in which the atom has gone beneath the surface, or displaced or reacted with its atoms, and which is 2.27 eV lower in r²SCAN+rVV10. So any barriers are those of a metastable adatom. In r²SCAN+rVV10 that structure is the exchange's end.", "At the lowest site one of the slab's atoms has moved by 1.0 Å, so the adatom is partly embedded or the surface has buckled under it.", "At the other site 1 an atom far from the adatom has moved by 0.4 Å, so its energy probably depends on the cell's size.", "For the other site 3, the program warned in r²SCAN+rVV10 that it couldn't confirm the electronic state as the lowest."]}, "run_times": ["r²SCAN+rVV10 relaxation of a bulk metal in the DFT code (1 atoms): 12 s on 8 vCPUs (AMD EPYC).", "r²SCAN+rVV10 relaxation of a clean slab (64 atoms): 1,409 s on 16 vCPUs (AMD EPYC).", "search for sites and paths on the learned potential PET-MAD-S v1.6.0 (65 atoms): 450 s on 8 vCPUs (AMD EPYC).", "r²SCAN+rVV10 single points that steer the search in the DFT code, 16 runs (65 atoms): 141 to 690 s each on 16 vCPUs (AMD EPYC, Intel Xeon).", "search for sites and paths on the learned potential PET-MAD-S v1.6.0, corrected to the DFT points so far (65 atoms): 1,900 s on 8 vCPUs (AMD EPYC).", "search for sites and paths on the learned potential PET-MAD-S v1.6.0, corrected to the DFT points so far, 8 runs (65 atoms): 474 to 1,002 s each on 16 vCPUs (AMD EPYC, Intel Xeon).", "r²SCAN+rVV10 points that settle a minimum, and its search for lower states, in the DFT code, 7 runs (65 atoms): 1,119 to 4,399 s each on 16 vCPUs (AMD EPYC, Intel Xeon).", "r²SCAN+rVV10 points that settle a saddle, and its search for lower states, in the DFT code, 4 runs (65 atoms): 819 to 2,802 s each on 16 vCPUs (AMD EPYC, Intel Xeon).", "r²SCAN+rVV10 single point of a clean slab, with the search for lower states, in the DFT code (64 atoms): 1,304 s on 16 vCPUs (AMD EPYC).", "r²SCAN+rVV10 states of a free atom in the DFT code (1 atoms): 242 s on 8 vCPUs (AMD EPYC).", "r²SCAN+rVV10 single points for the adatom's vibrations in the DFT code, 2 runs (65 atoms): 549 to 731 s each on 16 vCPUs (AMD EPYC).", "PBEsol relaxation of a bulk metal in the DFT code (1 atoms): 8 s on 8 vCPUs (AMD EPYC).", "PBEsol relaxation of a clean slab, 2 runs (64 atoms): 112 to 786 s each on 16 vCPUs (Intel Xeon).", "PBEsol single point of a clean slab, with the search for lower states, in the DFT code (64 atoms): 234 s on 16 vCPUs (AMD EPYC).", "PBEsol states of a free atom in the DFT code (1 atoms): 30 s on 8 vCPUs (AMD EPYC).", "PBEsol points that settle a minimum, and its search for lower states, in the DFT code, 3 runs (65 atoms): 392 to 829 s each on 16 vCPUs (AMD EPYC, Intel Xeon).", "PBEsol points that settle a saddle, and its search for lower states, in the DFT code, 2 runs (65 atoms): 362 to 1,147 s each on 16 vCPUs (AMD EPYC, Intel Xeon).", "RPBE relaxation of a bulk metal in the DFT code (1 atoms): 9 s on 8 vCPUs (AMD EPYC).", "RPBE relaxation of a clean slab, 2 runs (64 atoms): 48 to 407 s each on 16 vCPUs (AMD EPYC).", "RPBE single point of a clean slab, with the search for lower states, in the DFT code (64 atoms): 281 s on 16 vCPUs (AMD EPYC).", "RPBE states of a free atom in the DFT code (1 atoms): 49 s on 8 vCPUs (AMD EPYC).", "RPBE points that settle a minimum, and its search for lower states, in the DFT code, 3 runs (65 atoms): 345 to 1,683 s each on 16 vCPUs (AMD EPYC, Intel Xeon, Intel Xeon 6975P-C).", "RPBE points that settle a saddle, and its search for lower states, in the DFT code, 2 runs (65 atoms): 549 to 1,162 s each on 16 vCPUs (AMD EPYC, Intel Xeon Platinum 8259CL).", "r²SCAN+rVV10 single points that steer the search in the DFT code, 2 runs (65 atoms): 17 to 20 s each on one H100.", "r²SCAN+rVV10 single points for the adatom's vibrations in the DFT code (65 atoms): 48 s on one H100.", "PBEsol points that settle a saddle, and its search for lower states, in the DFT code (65 atoms): 42 s on one H100.", "PBEsol points that settle a minimum, and its search for lower states, in the DFT code (65 atoms): 29 s on one H100.", "RPBE points that settle a saddle, and its search for lower states, in the DFT code (65 atoms): 46 s on one H100.", "RPBE points that settle a minimum, and its search for lower states, in the DFT code (65 atoms): 32 s on one H100."]}